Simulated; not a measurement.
{"formula": "Mg8NiPt2", "space_group": "C2/m", "property": "relaxed structure and formation energy", "method": {"name": "r²SCAN", "program": "our DFT code", "known_error": "On alloys and other crystals with few anions or none in our tests, it missed measured formation enthalpies by 0.05 eV per atom and volumes by 1.5% on average. Its competing phases and elements may have used any of our builds. Put on one zero, their energies agreed within 0.13 meV per atom in nine of ten, but about one magnetic run in fifty ended in another state."}, "notes": ["A learned potential took the relaxation's first steps, and DFT finished it. No distortion of lower symmetry was looked for, except any that an order of spins or orbitals brings, so the crystal may be unstable against one.", "The values with spin–orbit coupling rest on a further run, with no atom moved. All the others leave it out. In our tests on six compounds, our DFT code and VASP differed by 0.01 eV per atom on average in the coupling's effect on the formation energy.", "The hull is built from a list of measured and predicted phases of these elements, in the same method. Most of those were relaxed by a learned potential and then loosely by DFT, which in a few left the potential's cell as it was.", "In our tests the cohesive energies of 22 transition metals missed by 0.4 eV per atom on average, and a compound carries its elements' errors in proportion.", "The states at the Fermi level are averaged over about 0.1 eV.", "A label such as Mg1 counts that element's sites, in the structure's order.", "The formation energy is relative to hcp Mg, ferromagnetic fcc Ni and fcc Pt.", "Our list of phases has no other structure of this formula, so none was compared."], "structure": {"cell": {"a": 15.135, "b": 4.471, "c": 6.298, "beta": 110.92}, "sites": [["Mg", "4i", 0.1033, 0, 0.4381], ["Mg", "4i", 0.1622, 0, 0.9374], ["Mg", "4i", 0.3071, 0, 0.7262], ["Mg", "4i", 0.4779, 0, 0.2216], ["Ni", "2a", 0, 0, 0], ["Pt", "4i", 0.318, 0, 0.3138]], "relaxed_in": "r²SCAN", "before_relaxation": {"source": "a calculated one from the Alexandria database", "space_group": "C2/m", "cell": {"a": 15.29, "b": 4.501, "c": 6.402, "beta": 112.36}, "sites": [["Mg", "4i", 0.1034, 0, 0.4358], ["Mg", "4i", 0.1622, 0, 0.9353], ["Mg", "4i", 0.3069, 0, 0.7258], ["Mg", "4i", 0.4788, 0, 0.2218], ["Ni", "2a", 0, 0, 0], ["Pt", "4i", 0.3203, 0, 0.3178]]}}, "values": {"formation_energy_eV_per_atom": -0.425, "energy_above_hull_meV_per_atom": 59, "cohesive_energy_eV_per_atom": 3.12, "band_gap_eV": 0.0, "states_at_fermi_level_per_eV_per_atom": 0.36, "unenhanced_sommerfeld_coefficient_mJ_per_K2_per_mol_of_atoms": 0.84, "density_g_per_cm3": 5.37, "volume_Å3_per_atom": 18.09, "magnetic_order": "none", "formation_energy_with_spin_orbit_eV_per_atom": -0.41, "band_gap_with_spin_orbit_eV": 0.0, "states_at_fermi_level_with_spin_orbit_per_eV_per_atom": 0.36, "dimensions_of_bonding": 3, "is_polar": false, "nearest_neighbours_Å": {"Mg–Ni": 2.62, "Mg–Pt": 2.66}, "neighbours": {"Mg1": "1 Ni at 2.64 Å, 2 Pt at 2.74 Å and 6 Mg at 2.93 to 2.98 Å", "Mg2": "1 Ni at 2.62 Å, 3 Pt (1 at 2.68 and 2 at 2.82 Å) and 6 Mg (1 at 2.94, 1 at 2.95 and 4 at 3.00 Å)", "Mg3": "3 Pt (1 at 2.66 and 2 at 2.88 Å) and 8 Mg at 2.94 to 3.26 Å", "Mg4": "1 Pt at 2.68 Å, 2 Ni at 2.72 Å and 8 Mg at 2.93 to 3.33 Å", "Ni": "8 Mg (2 at 2.62, 2 at 2.64 and 4 at 2.72 Å) [cube]", "Pt": "9 Mg at 2.66 to 2.88 Å"}, "lowest_mixture_of_other_formulas": [{"formula": "Mg3Pt", "space_group": "P6_3cm", "share_of_atoms": 0.727, "formation_energy_eV_per_atom": -0.62, "structure_is_from": "the Materials Project"}, {"formula": "Mg2Ni", "space_group": "P6_222", "share_of_atoms": 0.273, "formation_energy_eV_per_atom": -0.123, "structure_is_from": "the Materials Project"}], "energy_above_that_mixture_meV_per_atom": 59}, "notes_on_the_results": {"notes": ["No lower state came from starting with parallel or opposed spins."]}, "run_times": {"relaxation_and_ground_state": ["The learned potential PET-OMat, first guess at the structure, which DFT may not use (11 atoms): 11 s on 4 vCPUs (AMD EPYC).", "Our DFT code, r²SCAN single point, 5 runs (11 atoms): from 14 s (48 k-points, spin-polarised) to 16 s (200 k-points, light settings) on 4 vCPUs (AMD EPYC), summing to 74 s.", "Our DFT code, r²SCAN single point, 7 runs: from 9 s (11 atoms, 200 k-points, spin-polarised, light settings) to 30 s (22 atoms, 120 k-points, spin-polarised, light settings) on 16 vCPUs (AMD EPYC), summing to 2.1 min.", "Our DFT code, r²SCAN relaxation (11 atoms, 200 k-points, 5 steps): 12 s on 16 vCPUs (AMD EPYC).", "Our DFT code, r²SCAN single point with band energies (11 atoms, 243 k-points, bands at 338 k-points): 19 s on 16 vCPUs (AMD EPYC).", "Our DFT code, r²SCAN single point with density of states (11 atoms, 135 k-points, 1,080-point k-mesh for the density of states): 15 s on 16 vCPUs (AMD EPYC).", "Our DFT code, r²SCAN+SOC single point with density of states (11 atoms, 135 k-points, 1,080-point k-mesh for the density of states): 47 s on 16 vCPUs (AMD EPYC).", "Together these used 64 vCPU-minutes."]}}